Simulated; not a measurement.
{"material": "amorphous Si₆₀B₂₂Al₁₃Zr₅ oxide", "family": "silicate glasses and oxynitrides", "design": {"base": "Si", "second": "Al", "second_percent": 13, "third": "B", "third_percent": 22, "fourth": "Zr", "fourth_percent": 5, "nitrogen": 0}, "nominal_atomic_percent": {"Al": 4.6, "B": 7.79, "O": 64.6, "Si": 21.24, "Zr": 1.77}, "method": "One cell of this glass, which learned potentials quenched from the melt and DFT then relaxed. One cell's values scatter about the glass's. Springs kept the hot anions from pairing. So fast a quench leaves more disorder than a real glass has, and the composition may really crystallise or unmix. VASP then calculated the cells in r²SCAN+rVV10 at one k-point, without spin. A cell counts as relaxed if no force is over 0.15 eV/Å. A learned potential proposes how the ions follow a strain or a field, and directions in which it slides are pinned. That can leave one cell's modulus a fifth too high. The moduli are Voigt's averages, an upper bound. Neighbours are counted within 1.32 times the cation's usual distance to its three nearest anions, and their means are over the cations. The mean bond length averages each kind of bond's median. The formation energy is from the elements' crystals and molecules, whose runs had their own cutoff and k-meshes, with no correction. The electrons' responses are plain r²SCAN's. The spectrum is of independent electrons on a finer mesh, with the empty bands raised by HSE06's shift. Tauc's line is fitted where α is 30,000 to 100,000 per cm, and no gap is given where it ends well below the cells' lowest transitions. The index is at 633 nm, from ε∞ in a finite field, with that spectrum's dispersion.", "check_against_measurements": {"summary": "Against measurements on dense films and bulk glasses of oxides and oxynitrides, this method's mean error, and its root-mean-square error in a change, were: density 1% low and 5% (45 cases); Young's modulus 18% low and 21% (29 cases); index 1% high and 3% (34 cases); dielectric constant κ 3% low and 37% (76 cases); Tauc gap 13% low and 23% (31 cases, and 1 with no value). Over amorphous materials of all sorts, they were 1% high and 2% for 50 bond lengths, and 1% high and 13% for 53 coordination numbers. No formation energy or thermal conductivity was compared.", "properties": {"density": {"bar": "met", "least_change_taken_as_resolved": "12%"}, "Young's modulus": {"bar": "missed, with an error in a change of 21% (23% among films), against a bar of 11% and 64% for predicting no change", "least_change_taken_as_resolved": "26%"}, "refractive index": {"bar": "missed, with an error in a change of 4.1% among films, against a bar of 3.5% and 19% for predicting no change", "least_change_taken_as_resolved": "7%"}, "dielectric constant κ": {"bar": "missed, with an error in a change of 37% (45% among films), against a bar of 15% and 90% for predicting no change", "least_change_taken_as_resolved": "57%"}, "Tauc gap": {"bar": "missed, with an error in a change of 23%, against a bar of 9% and 39% for predicting no change", "least_change_taken_as_resolved": "26%"}, "mean bond length": {"bar": "missed, with an error in a change of 2.7% among films, against a bar of 2% and 22% for predicting no change", "least_change_taken_as_resolved": "4%"}, "mean coordination number": {"bar": "missed, with an error in a change of 13% (15% among films), against a bar of 10% and 69% for predicting no change", "least_change_taken_as_resolved": "17%"}}}, "atoms_in_the_cell": {"Al": 5, "B": 7, "O": 62, "Si": 21, "Zr": 1}, "density_g_per_cm3": 2.218, "youngs_modulus_gpa": 41.812, "mean_coordination": 3.882, "mean_bond_length_angstrom": 1.621, "formation_energy_ev_per_atom": -2.866, "static_dielectric_constant": 4.103, "refractive_index": 1.482, "tauc_gap_ev": 5.956, "bulk_modulus_gpa": 28.204, "shear_modulus_gpa": 16.686, "electronic_dielectric_constant": 2.17, "hse06_gap_between_levels_at_gamma_ev": 5.181, "failures": [], "structure_from_the_learned_potential": {"cubic_cell_side_angstrom": 11.193, "positions_angstrom": {"Al": [[2.738, 9.459, 2.761], [4.01, 5.334, 1.451], [7.487, 1.32, 2.707], [4.358, 3.015, 9.07], [7.093, 6.549, 2.768]], "B": [[1.168, 5.082, 5.596], [3.39, 1.448, 6.812], [6.416, 4.612, 7.971], [8.832, 7.79, 7.438], [6.592, 0.145, 4.415], [9.517, 6.107, 1.606], [1.299, 0.646, 5.952]], "O": [[5.167, 2.182, 10.358], [1.994, 7.895, 6.146], [1.989, 1.238, 6.951], [1.274, 8.281, 1.789], [5.886, 10.83, 10.504], [5.502, 6.705, 1.568], [3.622, 9.831, 6.388], [8.364, 10.348, 1.113], [2.828, 6.316, 0.694], [7.375, 10.707, 3.389], [1.158, 10.486, 5.753], [7.512, 3.877, 8.408], [0.868, 4.156, 11.192], [7.674, 1.39, 10.063], [3.468, 3.825, 0.867], [2.903, 7.95, 3.735], [10.613, 9.682, 3.033], [9.19, 1.391, 2.979], [5.899, 10.578, 5.291], [5.32, 8.248, 10.563], [5.219, 4.425, 8.505], [7.815, 8.137, 2.712], [10.127, 5.801, 0.43], [6.606, 1.468, 4.23], [4.088, 5.149, 3.136], [3.862, 1.071, 5.569], [4.53, 6.935, 5.692], [0.793, 5.649, 6.722], [9.6, 10.855, 9.916], [0.575, 2.379, 2.75], [0.518, 4.097, 4.929], [0.657, 1.4, 4.961], [10.217, 7.035, 2.4], [1.486, 9.517, 8.118], [2.742, 3.401, 9.559], [4.793, 4.368, 5.487], [1.925, 8.187, 10.325], [8.056, 8.512, 6.515], [3.695, 9.947, 9.38], [6.61, 5.549, 6.94], [1.911, 1.809, 0.361], [9.345, 1.863, 8.226], [1.441, 10.699, 10.493], [5.977, 9.285, 8.279], [1.767, 10.881, 2.034], [10.388, 8.949, 0.489], [2.423, 5.552, 5.036], [11.135, 5.777, 9.217], [9.675, 3.767, 9.994], [6.581, 6.034, 4.313], [7.985, 10.876, 7.912], [9.894, 4.281, 7.425], [4.168, 1.916, 7.739], [6.623, 1.408, 1.253], [9.793, 6.906, 7.132], [8.322, 5.617, 1.97], [8.492, 8.269, 8.702], [3.773, 10.424, 3.742], [10.813, 0.361, 0.905], [3.568, 8.726, 1.231], [2.74, 3.061, 4.246], [5.917, 9.417, 1.661]], "Si": [[3.052, 7.215, 5.121], [5.152, 8.201, 0.965], [1.316, 0.387, 0.63], [2.285, 3.341, 11.077], [2.074, 9.427, 6.63], [4.28, 10.759, 5.207], [8.64, 0.651, 9.028], [10.779, 4.841, 10.522], [9.742, 10.409, 0.248], [10.672, 5.666, 7.679], [6.275, 1.202, 10.882], [2.147, 9.604, 9.571], [2.299, 7.768, 0.621], [3.623, 4.383, 4.409], [9.048, 3.44, 8.528], [5.707, 5.759, 5.615], [7.521, 9.338, 7.849], [7.425, 9.57, 2.218], [1.148, 2.81, 4.153], [10.824, 8.459, 1.998], [5.24, 9.63, 9.673]], "Zr": [[10.858, 0.544, 3.088]]}}, "structure_relaxed_by_dft": {"cubic_cell_side_angstrom": 11.213, "positions_angstrom": {"Al": [[2.752, 9.477, 2.766], [4.023, 5.34, 1.45], [7.501, 1.326, 2.707], [4.367, 3.002, 9.077], [7.091, 6.569, 2.772]], "B": [[1.162, 5.105, 5.581], [3.388, 1.445, 6.834], [6.436, 4.602, 7.975], [8.859, 7.803, 7.468], [6.579, 0.172, 4.421], [9.523, 6.124, 1.6], [1.296, 0.659, 5.979]], "O": [[5.175, 2.176, 10.369], [1.985, 7.914, 6.141], [1.984, 1.248, 6.983], [1.275, 8.297, 1.791], [5.905, 10.846, 10.523], [5.5, 6.725, 1.576], [3.624, 9.841, 6.401], [8.385, 10.361, 1.122], [2.834, 6.331, 0.721], [7.36, 10.744, 3.385], [1.158, 10.517, 5.773], [7.545, 3.883, 8.404], [0.875, 4.156, 11.211], [7.68, 1.388, 10.067], [3.48, 3.835, 0.851], [2.911, 7.966, 3.733], [10.638, 9.699, 3.038], [9.205, 1.382, 3.001], [5.908, 10.621, 5.315], [5.331, 8.272, 10.588], [5.24, 4.402, 8.515], [7.809, 8.161, 2.729], [10.15, 5.802, 0.432], [6.598, 1.495, 4.219], [4.105, 5.132, 3.13], [3.832, 1.058, 5.578], [4.528, 6.945, 5.708], [0.799, 5.661, 6.72], [9.62, 10.89, 9.949], [0.592, 2.357, 2.754], [0.515, 4.121, 4.908], [0.664, 1.418, 4.985], [10.229, 7.055, 2.392], [1.493, 9.534, 8.136], [2.753, 3.397, 9.569], [4.793, 4.381, 5.497], [1.942, 8.2, 10.351], [8.068, 8.523, 6.539], [3.701, 9.963, 9.405], [6.615, 5.555, 6.948], [1.912, 1.81, 0.358], [9.375, 1.864, 8.244], [1.443, 10.713, 10.52], [5.992, 9.307, 8.298], [1.783, 10.887, 2.035], [10.409, 8.969, 0.49], [2.426, 5.573, 5.026], [11.174, 5.776, 9.236], [9.698, 3.774, 10.009], [6.582, 6.046, 4.318], [8.012, 10.894, 7.93], [9.94, 4.282, 7.443], [4.188, 1.9, 7.752], [6.646, 1.406, 1.245], [9.816, 6.914, 7.175], [8.318, 5.647, 1.961], [8.514, 8.303, 8.733], [3.796, 10.429, 3.749], [10.839, 0.355, 0.923], [3.573, 8.745, 1.233], [2.738, 3.071, 4.276], [5.921, 9.442, 1.664]], "Si": [[3.053, 7.231, 5.124], [5.157, 8.223, 0.97], [1.323, 0.386, 0.638], [2.292, 3.339, 11.089], [2.072, 9.443, 6.641], [4.283, 10.773, 5.222], [8.664, 0.656, 9.045], [10.805, 4.844, 10.544], [9.766, 10.432, 0.26], [10.71, 5.672, 7.695], [6.287, 1.202, 10.897], [2.15, 9.619, 9.594], [2.302, 7.782, 0.631], [3.624, 4.395, 4.415], [9.079, 3.446, 8.538], [5.711, 5.769, 5.623], [7.538, 9.357, 7.869], [7.429, 9.597, 2.226], [1.147, 2.818, 4.158], [10.846, 8.476, 1.999], [5.248, 9.65, 9.691]], "Zr": [[10.877, 0.537, 3.117]]}}, "run_times": ["melt and quench on the learned potential PET-MAD-S 1.6 (with VASP's single points, to correct its pressure), 6 runs (96 to 101 atoms): 5,942 to 6,387 s each on 4 vCPUs (AMD EPYC).", "r²SCAN+rVV10 relaxation in VASP, 6 runs (96 to 101 atoms): 366 to 1,446 s each on 16 vCPUs (AMD EPYC).", "r²SCAN response to a field in VASP, 4 runs (96 to 99 atoms): 1,230 to 1,952 s each on 16 vCPUs (AMD EPYC).", "r²SCAN+rVV10 force constants in VASP, 4 runs (96 to 99 atoms): 457 to 1,535 s each on 16 vCPUs (AMD EPYC).", "r²SCAN+rVV10 elastic constants in VASP, 6 runs (96 to 101 atoms): 816 to 1,838 s each on 16 vCPUs (AMD EPYC).", "HSE06 levels in VASP, 4 runs (96 to 99 atoms): 156 to 207 s each on 16 vCPUs (AMD EPYC, Intel Xeon).", "r²SCAN optical spectrum in VASP, 4 runs (96 to 99 atoms): 546 to 682 s each on 16 vCPUs (AMD EPYC).", "r²SCAN response to a field in VASP (again, by damped steps, as the Born charges had missed their sum rule) (96 atoms): 2,025 s on 16 vCPUs (AMD EPYC)."]}